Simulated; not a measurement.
{"formula": "LuCuS2", "space_group": "P3m1", "property": "relaxed structure and formation energy", "method": {"name": "r²SCAN", "program": "dft", "known_error": "On compounds other than oxides and halides in our tests, it missed measured formation enthalpies by 0.06 eV per atom and volumes by 1.6% on average. Its competing phases and elements may have used any of our builds. Put on one zero, their energies agreed within 0.13 meV per atom in nine of ten, but about one magnetic run in fifty ended in another state."}, "notes": ["A learned potential took the relaxation's first steps, and DFT finished it. No distortion of lower symmetry was looked for, except any that an order of spins or orbitals brings, so the crystal may be unstable against one.", "The hull is built from a list of measured and predicted phases of these elements, in the same method. Most of those were relaxed by a learned potential and then loosely by DFT, which in a few left the potential's cell as it was.", "In our tests the cohesive energies of 22 transition metals missed by 0.4 eV per atom on average, and a compound carries its elements' errors in proportion.", "A label such as S1 counts that element's sites, in the structure's order.", "The formation energy is relative to hcp Lu (ferromagnetic in r²SCAN, unlike the real metal; the moments lower that metal by about 25 meV per Lu atom), fcc Cu and orthorhombic S₈.", "r²SCAN puts Cu's and Ag's filled d levels too high, so such a compound's gap is typically 0.6 to 1.1 eV too narrow, and can close."], "caution": "Some of these results are doubtful; see the notes after them.", "values": {"formation_energy_eV_per_atom": -1.557, "energy_above_hull_meV_per_atom": 0, "cohesive_energy_eV_per_atom": 5.09, "band_gap_eV": 1.63, "gap_is_direct": false, "least_direct_gap_eV": 2.3, "density_g_per_cm3": 6.49, "volume_Å3_per_atom": 19.37, "magnetic_order": "none", "dimensions_of_bonding": 3, "is_polar": true, "nearest_neighbours_Å": {"Cu–S": 2.28, "Lu–S": 2.62}, "neighbours": {"Lu": "6 S (3 at 2.62 and 3 at 2.75 Å) and 3 Cu at 3.26 Å [LuS₆ octahedron]", "Cu": "4 S (1 at 2.28 and 3 at 2.35 Å) and 3 Lu at 3.26 Å [CuS₄ tetrahedron]", "S1": "1 Cu at 2.28 Å and 3 Lu at 2.62 Å", "S2": "3 Cu at 2.35 Å and 3 Lu at 2.75 Å"}, "shortest_distances_of_other_pairs_Å": {"Lu–Lu": 3.84, "Cu–Cu": 3.84}, "lowest_mixture_of_other_formulas": [{"formula": "LuCu3S3", "space_group": "R-3", "share_of_atoms": 0.583, "formation_energy_eV_per_atom": -0.977, "structure_is_from": "the Materials Project"}, {"formula": "Lu2S3", "space_group": "Fddd", "share_of_atoms": 0.417, "formation_energy_eV_per_atom": -2.325, "structure_is_by_analogy": true}], "energy_above_that_mixture_meV_per_atom": -19}, "measured": ["Measured on LuCuS2 (Pnma): volume 20.06 Å³/atom (diffraction)."], "structure": {"cell": {"a": 3.839, "c": 6.069}, "sites": [["Lu", "1a", 0, 0, 0], ["Cu", "1b", "1/3", "2/3", 0.3935], ["S", "1b", "1/3", "2/3", 0.7696], ["S", "1c", "2/3", "1/3", 0.267]], "relaxed_in": "r²SCAN", "before_relaxation": {"source": "a calculated one from the Materials Project", "space_group": "P3m1", "cell": {"a": 3.83, "c": 6.066}, "sites": [["Lu", "1a", 0, 0, 0], ["Cu", "1b", "1/3", "2/3", 0.3948], ["S", "1b", "1/3", "2/3", 0.7706], ["S", "1c", "2/3", "1/3", 0.2662]]}}, "notes_on_the_results": {"notes": ["Through its 6 S, Lu shares edges with 6 Lu and 3 Cu, and corners with 6 Cu. Through its 4 S, Cu shares edges with 3 Lu, and corners with 6 Lu and 6 Cu (Cu–S–Cu 110°).", "Another structure of this formula, one from the Materials Project in space group Pnma, lies 3 meV per atom above the crystal, which counts as a tie, and its volume is about 2% larger.", "The relaxed crystal is itself among the listed phases, one from the Materials Project, and the Materials Project or the COD lists a sample in its space group.", "No moments survive from a start with parallel spins.", "The band gap is indirect, from Γ to L. The least direct gap lies at Γ."]}, "run_times": {"relaxation_and_ground_state": ["r²SCAN single point, 2 runs (4 atoms): 7 s (576 k-points) and 8 s (144 k-points, spin-polarised) on 4 vCPUs (AMD EPYC).", "r²SCAN relaxation (4 atoms, 144 k-points, 5 steps): 8 s on 4 vCPUs (AMD EPYC).", "r²SCAN single point with band energies, 3 runs (4 atoms, 144 k-points): from 5 s (bands at 26 k-points) to 9 s (bands at 125 k-points) on 4 vCPUs, summing to 20 s.", "Together these used 2.9 vCPU-minutes."]}}